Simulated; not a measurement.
{"step": "Ru(dmbd)(CO)* → Ru(dmbd)* + CO*", "abbreviations": {"dmbd": "2,3-dimethylbutadiene, C6H10"}, "face": "Ru(10-11)", "about": "Part of a network of reactions for the thermal atomic layer deposition of Ru on itself. The slab was cut from the crystal at rev-vdW-DF2's lattice (a = 2.711, c = 4.276 Å), and is 6.5 Å thick, with its lowest 50% of atoms held. In rev-vdW-DF2 its surface energy is 10% above that of the lowest face that was tried, (0001). In rev-vdW-DF2's tests of this slab with Cl, CO and an adatom, a finer k-mesh than the energies' moved an energy of adsorption by up to 0.02 eV (1.0%), a wider cell (where the site was the same) by 0.008 eV (0.4%), and more held layers by 0.09 eV (4.8%), where the percentages are of those energies' mean size.", "method": "Plane-wave PAW DFT in our DFT code. rev-vdW-DF2 made the structures and vibrations, from starts that learned potentials proposed, and r²SCAN+rVV10, optB88-vdW and RPBE are single points on those structures. optB88-vdW is close kin to rev-vdW-DF2, so their agreement shows little, and RPBE has no dispersion, so it binds large fragments too weakly. A star marks what is adsorbed. Each fragment is alone in its cell on a clean face, where a film that grows is crowded and rough. Energies are electronic, with no zero-point energy unless they say so. The slab is Ru56, with its lowest 28 atoms held, in a cell of 0.93 nm² by 25 Å, with a dipole correction. Its k-mesh is 2×2 shifted for structures and 3×3 for energies, which are extrapolated from a Gaussian smearing of 0.2 eV. Each energy had a search for lower electronic states. rev-vdW-DF2's also tested for a magnet, and the other methods have spin only where it found one. Wavenumbers are with the slab held still, so by the reduced mass the stretch of a bond to one of its atoms is too low, by up to about half where that atom is much the lighter. Reactants and products are each at their lowest found, and apart, from runs that aren't among those timed here. Atoms count as bonded within 1.22 times the sum of their covalent radii plus 0.1 Å, and hollows of different stacking aren't told apart.", "search": "The learned potential PET-MAD began 18 scans and 40 guesses with the bonds half made, and refined the lowest, which it also tried at 24 other places. Another learned potential climbed from 32 copies of the lowest tops. DFT tried 3 of the lowest paths, and a lower one may exist. Moves between sites and conformers are taken to be faster than the step. One calculator jumped between all these structures, which is the likely cause of any warning on its trajectory's energy.", "known_errors": ["Against 15 barriers of small molecules on Ru, Rh, Ir and NiAl, derived from measurements (three are those of functionals that match molecular beams, one of them RPBE), the mean absolute error was 0.41 eV (46% of the mean size) in rev-vdW-DF2, 0.50 (55%) in r²SCAN+rVV10, 0.35 (39%) in optB88-vdW and 0.16 (18%) in RPBE. On average rev-vdW-DF2 put the 7 from the gas 0.56 eV (77%) too low, the 5 splittings on the surface 0.29 eV (31%) too low and the 3 recombinations 0.28 eV (22%) too high. In rev-vdW-DF2, 29 differences between them of over 0.2 eV (0.87 on average) were 58% off, and 86% had the right sign. So rev-vdW-DF2 missed our pass mark (0.2 eV and 25%, with differences under 50% off and 85% right in sign). RPBE met it. Trends between faces are barely tested. No measured case had a halogen, a precursor or a large ligand, or was on Mo or a silicide.", "In all 26 whole reactions that were checked against tabulated enthalpies (of metal halides, carbonyls and RuO₄), all four methods put the way from the gaseous precursor to the film too far uphill, by a mean 1.6 to 1.9 eV a molecule (47% to 57% of the mean size). Their spread doesn't show this error, and how it's shared among the steps is unknown.", "A random 162 steps were searched again on PET-MAD alone, about three times as hard and from another seed. In rev-vdW-DF2 its top was over 0.1 eV lower (about 14% of a typical barrier) in 24, and that much higher in 11. Only 10 of the lower ones were converged saddles that lead to the products, and those were at most 0.5 eV lower.", "As a test of the program alone, VASP made r²SCAN+rVV10 single points on the same structures for 1099 steps of smaller fragments without spin. Its barriers differed from our DFT code's by a mean 0.004 eV (0.6% of their mean size), and by at most 0.03."], "outcome": "The top is a saddle that was converged on DFT's forces, with a negative curvature along its mode. DFT relaxations from its two sides gave the structures before and after it. Those could stop at 0.05 eV/Å, so either may be a shelf and no true minimum.", "top_above_the_reactants_eV": {"rev-vdW-DF2": 0.34, "r²SCAN+rVV10": 0.45, "optB88-vdW": 0.17, "RPBE": 0.13, "range": "0.32 eV, 117% of their mean size (0.28 eV without RPBE)"}, "reaction_energy_eV": {"rev-vdW-DF2": 0.08, "r²SCAN+rVV10": 0.16, "optB88-vdW": -0.02, "RPBE": -0.04, "range": "0.20 eV, of values near zero (0.18 eV without RPBE)", "signs": "differ, but only by RPBE's"}, "rates": {"about": "By transition-state theory, at kT/h over the highest in free energy of the top and the two sides, with no tunnelling, diffusion or count of equivalent paths. Where two fragments meet, a constant is per site, and is to be multiplied by both coverages. The adsorbate's atoms vibrate harmonically on a rigid slab, with imaginary modes and those under 50 cm⁻¹ raised to that, which understates the entropy of what is loosely bound.", "°C": [200, 300, 400], "forward": {"rev-vdW-DF2_zero_point_change_to_the_top_eV": 0.02, "rev-vdW-DF2_prefactor_over_the_top_at_300_°C_per_s": "2.4e+13", "log10_rate_constant_per_s": {"rev-vdW-DF2": [9.4, 10.1, 10.7], "r²SCAN+rVV10": [8.3, 9.2, 9.9], "optB88-vdW": [11.3, 11.7, 12.0], "RPBE": [11.7, 12.0, 12.2], "range": [3.4, 2.8, 2.3], "range_without_RPBE": [3.0, 2.5, 2.1]}}, "backward": {"rev-vdW-DF2_zero_point_change_to_the_top_eV": 0.02, "rev-vdW-DF2_prefactor_over_the_top_at_300_°C_per_s": "4.9e+12", "log10_rate_constant_per_s": {"rev-vdW-DF2": [9.6, 10.2, 10.5], "r²SCAN+rVV10": [9.4, 10.0, 10.4], "optB88-vdW": [10.5, 10.8, 11.1], "RPBE": [10.6, 11.0, 11.3], "range": [1.2, 1.0, 0.9], "range_without_RPBE": [1.1, 0.8, 0.7]}}}, "in_rev-vdW-DF2": {"apart": {"Ru(dmbd)(CO)*": "Ru to 4 Ru; C to 1 Ru; C to 3 Ru; C to 2 Ru; O to 1 Ru", "Ru(dmbd)*": "Ru to 4 Ru; C to 2 Ru; C to 1 Ru", "CO*": "C to 4 Ru"}, "along_the_path": {"before": {"eV_against_the_top_on_the_structures_mesh": -0.07, "parting_Ru1–C18_Å": 2.04, "bonded": "Ru to 4 Ru; C to 2 Ru; C to 1 Ru (×2)"}, "top": {"eV_against_the_top_on_the_structures_mesh": 0.0, "parting_Ru1–C18_Å": 2.39, "bonded": "Ru to 4 Ru; C to 2 Ru; C to 1 Ru (×2)"}, "after": {"eV_against_the_top_on_the_structures_mesh": -0.28, "parting_Ru1–C18_Å": 3.89, "bonded": "Ru to 4 Ru; C to 2 Ru; C to 1 Ru; C to 3 Ru"}}, "at_the_top": {"bonds_to_the_slab_Å": {"Ru1–Ru(s)": [2.35, 2.48, 2.66, 2.75], "C2–Ru(s)": [2.21, 2.48], "C5–Ru(s)": [2.21], "C18–Ru(s)": [1.91]}, "own_bonds_Å": {"C2–C5": 1.45, "C5–C6": 1.52, "Ru1–C10": 2.36, "C5–C10": 1.48, "Ru1–C11": 2.11, "C10–C11": 1.43, "C10–C14": 1.51, "Ru1–C18": 2.39, "C18–O19": 1.18}, "bader_charge_e": -0.46, "bader_charges_e": {"Ru1": 0.22, "C2": -0.23, "C5": -0.07, "C6": 0.03, "C10": -0.08, "C11": -0.17, "C14": 0.02, "C18": 0.74, "O19": -1.12}, "work_function_eV": {"clean": 5.2, "with_it": 4.45}, "d_band_centre_of_the_bonded_atoms_when_clean_eV": -1.38, "largest_move_of_a_slab_atom_Å": 0.2, "wavenumbers_cm-1": "89i 55 56 74 83 126 128 149 189 192 241 245 256 287 314 364 389 401 408 428 448 473 550 670 691 703 856 872 917 947 975 976 1000 1001 1149 1186 1283 1320 1350 1356 1374 1399 1408 1425 1431 1436 1824 2811 2896 2903 2958 2967 2994 2995 3006 3027 3077", "structure_Å": "Ru1 0.00 0.00 1.50; C2 3.48 -1.16 1.95; H3 4.53 -1.44 2.11; H4 2.77 -1.98 2.20; C5 3.14 0.18 2.40; C6 4.29 1.03 2.91; H7 4.39 0.90 4.01; H8 5.24 0.73 2.44; H9 4.15 2.10 2.71; C10 1.80 0.52 2.92; C11 0.87 -0.48 3.36; H12 1.16 -1.53 3.38; H13 0.14 -0.19 4.12; C14 1.59 1.93 3.41; H15 1.95 2.69 2.69; H16 0.52 2.13 3.59; H17 2.12 2.09 4.37; C18 -2.06 -1.07 2.05; O19 -2.46 -1.07 3.16; Ru(s) 0.78 1.55 -0.28; Ru(s) 0.72 -1.37 -0.27; Ru(s) -1.83 1.47 0.07; Ru(s) -1.89 -1.32 0.16; Ru(s) 2.99 0.10 0.20; Ru(s) 3.00 -2.65 0.03"}}, "run_times": ["a search for a fragment's poses with the learned potential PET-MAD (75 atoms): 920 s on 16 vCPUs (AMD EPYC).", "a search for a step's saddles with the learned potential PET-MAD (75 atoms): 760 s on 16 vCPUs (Intel Xeon).", "rev-vdW-DF2 search for a saddle and its ends in our DFT code, with the learned potential PET-MAD choosing the steps, 2 runs (75 atoms): 346 to 803 s each on 16 vCPUs (AMD EPYC, Intel Xeon).", "rev-vdW-DF2 relaxation of a slab in our DFT code (56 atoms): 27 s on 16 vCPUs (AMD EPYC).", "rev-vdW-DF2 single point on a slab in our DFT code, with a search for lower electronic states, 3 runs (56 to 75 atoms): 19 to 386 s each on 16 vCPUs (AMD EPYC).", "r²SCAN+rVV10 single point on a slab in our DFT code, with a search for lower electronic states, 2 runs (56 to 75 atoms): 107 to 253 s each on 16 vCPUs (AMD EPYC).", "optB88-vdW single point on a slab in our DFT code, with a search for lower electronic states, 2 runs (56 to 75 atoms): 62 to 68 s each on 16 vCPUs (Intel Xeon).", "RPBE single point on a slab in our DFT code, with a search for lower electronic states, 2 runs (56 to 75 atoms): 29 to 80 s each on 16 vCPUs (AMD EPYC, Intel Xeon).", "searches for saddles and their ends with a learned potential, and not DFT (75 atoms): 15 s on one shared H100.", "rev-vdW-DF2 force constants of an adsorbate by finite differences in our DFT code, 4 runs (75 atoms): 321 to 1,450 s each on 16 vCPUs (AMD EPYC, Intel Xeon)."]}